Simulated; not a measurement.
{"formula": "Pt5GeSi", "space_group": "P4/mmm", "property": "electric field gradients and quadrupole couplings", "method": {"name": "r²SCAN", "program": "dft", "known_error": "These runs use's own PAW data, which differ from the ground state's."}, "notes": ["The gradients are for atoms at rest. Vzz is the tensor's principal value of largest size. A coupling is the size of eQVzz/h, for the isotope's tabulated quadrupole moment Q (Stone, IAEA, INDC(NDS)-0833, 2021). A site's number counts its element's sites in the structure's order.", "Spin–orbit coupling is left out, which can move the gradients at and beside Pt. In our tests it moved some heavy elements' by next to nothing, and Bi's in Bi₂Se₃ by over half."], "caution": "Some of these results are doubtful; see the notes after them.", "values": {"sites": {"Pt1": {"Vzz_1e21_V_per_m2": -16.4, "asymmetry": 0.0, "Vzz_axis": "along c"}, "Pt2": {"Vzz_1e21_V_per_m2": -13.1, "asymmetry": 0.15, "Vzz_axis": "at right angles to c"}, "Ge": {"Vzz_1e21_V_per_m2": 2.1, "asymmetry": 0.0, "isotope": "73Ge", "quadrupole_coupling_size_MHz": 9.94, "highest_NQR_line_MHz": 1.66}, "Si": {"Vzz_1e21_V_per_m2": 0.49, "asymmetry": 0.0}}}, "structure": {"cell": {"a": 3.916, "c": 6.993}, "sites": [["Pt", "1a", 0, 0, 0], ["Pt", "4i", 0, 0.5, 0.2909], ["Ge", "1c", 0.5, 0.5, 0], ["Si", "1b", 0, 0, 0.5]], "relaxed_in": "r²SCAN", "starting_structure": "a calculated one from the Alexandria database"}, "ground_state": {"method": "r²SCAN", "program": "dft", "energy_above_hull_meV_per_atom": 65, "magnetic_order": "none"}, "notes_on_the_results": {"notes": ["By Löwdin's projections in the DFT code, Pt1's d orbitals hold 9.07 electrons, and dxy + dx²−y² − (dxz + dyz)/2 − dz² is 0.00, with z along the axis of Vzz; Pt2's d orbitals hold 9.02 electrons, and dxy + dx²−y² − (dxz + dyz)/2 − dz² is +0.10, with z along the axis of Vzz. These counts move charge from anions to cations, so they compare only between sites with like neighbours, and to about 0.03 electron. A positive imbalance makes Vzz more positive, but uneven p orbitals, which aren't counted, often outweigh it.", "The gradient at Pt1 and Pt2 is what is left of large parts that cancel.", "At Ge and Si, a coarser mesh of k-points may change the gradient by up to a quarter, or by 0.04 × 10²¹ V/m² where it is small.", "We haven't compared a gradient at Pt1 and Pt2 with measurement, so the known error doesn't cover it."]}, "run_times": {"this_property": ["r²SCAN single point with electric field gradients (7 atoms, 3,600 k-points): 62 s on 4 vCPUs (Intel Xeon).", "r²SCAN single point with electric field gradients on a coarser k-mesh as a check (7 atoms, 1,728 k-points): 27 s on 4 vCPUs (Intel Xeon).", "r²SCAN single point (7 atoms, 810 k-points): 24 s on 4 vCPUs (Intel Xeon).", "Together these used 7.5 vCPU-minutes."]}}